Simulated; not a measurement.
{"formula": "CsS2O4", "space_group": "P2_1/c", "property": "band gap under pressure", "method": {"name": "r²SCAN, from cells of slightly less and more volume with the shape and atoms relaxed, at 0 K", "program": "dft", "known_error": "In our tests of r²SCAN on nine mostly stiff crystals without moments, the gap's dE/d ln V was on average 1.0 eV from the measured one and its dE/dP 7 meV per GPa, though a soft crystal's error per GPa can be many times that."}, "notes": ["The remaining notes are on the crystal's structure and ground state.", "The gap in r²SCAN is typically 20 to 30% too narrow, by our tests."], "caution": "Some of these results are doubtful; see the notes after them.", "values": {"gap_slope_with_pressure_meV_per_GPa": 54.9, "gap_slope_with_log_volume_eV": -0.72, "least_direct_gap_slope_with_log_volume_eV": -0.71, "hydrostatic_bulk_modulus_GPa": 13.2}, "structure": {"cell": {"a": 9.663, "b": 15.575, "c": 7.679, "beta": 98.3}, "sites": [["Cs", "4e", 0.0879, 0.1008, 0.2183], ["Cs", "4e", 0.4096, 0.6009, 0.1625], ["S", "4e", 0.0407, 0.6328, 0.8358], ["S", "4e", 0.2086, 0.7033, 0.7497], ["S", "4e", 0.3214, 0.1751, 0.7254], ["S", "4e", 0.3157, 0.6058, 0.6275], ["O", "4e", 0.0254, 0.0848, 0.8154], ["O", "4e", 0.0456, 0.2024, 0.6108], ["O", "4e", 0.1042, 0.5796, 0.9811], ["O", "4e", 0.2245, 0.576, 0.4725], ["O", "4e", 0.3396, 0.1139, 0.5886], ["O", "4e", 0.3488, 0.2362, 0.1859], ["O", "4e", 0.3528, 0.5392, 0.7591], ["O", "4e", 0.4351, 0.6556, 0.5849]], "relaxed_in": "r²SCAN", "starting_structure": "a calculated one from the Materials Project"}, "ground_state": {"method": "r²SCAN", "program": "dft", "energy_above_hull_meV_per_atom": 35, "band_gap_eV": 2.7, "magnetic_order": "none"}, "notes_on_the_results": {"notes": ["With 2% less and more volume (steps of 0.02 in ln V), and the shape and atoms relaxed, the pressure changes by +0.28 and −0.24 GPa, which is a bulk modulus of 13.2 GPa. Each 1% of volume changes a by 0.22%, b by 0.45% and c by 0.34%, and the angles too.", "The r²SCAN gap changes by +15 meV when squeezed and by −14 meV when stretched, so dE/d ln V is −0.72 eV and dE/dP is 54.9 meV per GPa.", "The gap stays direct, so the least direct gap has nearly the same slope.", "A slope of under 1 eV in the volume is within the method's error, so even its sign is unsure."]}, "run_times": {"this_property": ["r²SCAN relaxation in a fixed cell, 9 runs (56 atoms, 40 k-points): from 37 s (4 steps) to 4.7 min (9 steps) on 16 vCPUs, summing to 16 min.", "r²SCAN single point with band energies, 3 runs (56 atoms): from 19 s (12 k-points, bands at 23 k-points) to 28 s (8 k-points, bands at 41 k-points) on 16 vCPUs (AMD EPYC), summing to 69 s.", "Together these used 4.5 vCPU-hours."]}}